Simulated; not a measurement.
{"formula": "Cs2S2O6", "space_group": "P6_3mc", "property": "surface energy and band edges", "of": {"face": "(0 0 0 1)", "terminations": ["half a plane of Cs, with 3 O at 2.23 Å beneath it as cut", "half a plane of Cs, with 3 O at 0.73 Å beneath it as cut"]}, "method": {"name": "r²SCAN on a slab", "program": "dft"}, "notes": ["The cut leaves half of one plane on each side, and a face that ends in a whole plane can have very different values.", "The cut breaks 21.5 Cs–O (3.16 to 3.80 Å) bonds per nm², for the two new faces together.", "The slab's two sides differ, so its energy and stress are their means, and any pair of numbers is in the order of the terminations.", "The slab is bare and stoichiometric. A learned potential (PET-OMat) chose its cut.", "The remaining notes are on the crystal's structure and ground state.", "The gap in r²SCAN is typically 20 to 30% too narrow, by our tests."], "caution": "Some of these results are doubtful; see the notes after them.", "structure": {"cell": {"a": 6.349, "c": 11.672}, "sites": [["Cs", "2a", 0, 0, 0], ["Cs", "2b", "1/3", "2/3", 0.2395], ["S", "2b", "1/3", "2/3", 0.7207], ["S", "2b", "1/3", "2/3", 0.9053], ["O", "6c", 0.2044, 0.7956, 0.6909], ["O", "6c", 0.4619, 0.5381, 0.9376]], "relaxed_in": "r²SCAN", "starting_structure": "a measured one from the Crystallography Open Database", "slab": {"atoms": 80, "thickness_A": 23.3, "surface_cell": {"a": 6.35, "b": 11.0, "gamma": 90.0}}}, "values": {"mean_surface_energy_J_per_m2": null, "ionisation_energy_eV": null, "electron_affinity_eV": null}, "ground_state": {"method": "r²SCAN", "program": "dft", "energy_above_hull_meV_per_atom": 18, "magnetic_order": "none"}, "notes_on_the_results": {"notes": ["Those differ slightly, which adds to the error of any difference between the runs, and can by itself fail a check.", "As cut, the slab has an electric field inside, from a polar cut or from charge that passes between its sides, and it wasn't relaxed. Another termination of this face needn't have one. Such a field tilts a slab's levels, and makes its energy depend on its thickness. So its figures are unreliable, and none is given as a value."], "on_the_method": {"known_error": "None applies, since it gives no value."}}, "run_times": {"this_property": ["The learned potential PET-OMat, first guess at the structure, which DFT may not use (20 atoms): 15 s on 4 vCPUs (AMD EPYC).", "The learned potential PET-OMat, screening and relaxations of candidate slabs, 5 runs (at most 128 atoms): from 1.8 min (1 face) to 15 min (12 faces) on 16 vCPUs (AMD EPYC), summing to 32 min.", "r²SCAN relaxation in a fixed cell, 6 runs (cell with vacuum): from 37 s (40 atoms, 6 k-points, 7 steps) to 1.8 min (120 atoms, 4 k-points, 6 steps) on 16 vCPUs (AMD EPYC), summing to 5.8 min.", "r²SCAN single point, 22 runs: from 10 s (40 atoms, 24 k-points) to 10 min (200 atoms, 20 k-points, cell with vacuum) on 16 vCPUs (AMD EPYC), summing to 44 min.", "r²SCAN single point, 8 runs: from 8 s (20 atoms, 48 k-points) to 59 s (40 atoms, 20 k-points) on 4 vCPUs, summing to 3.5 min.", "r²SCAN single point (200 atoms, 25 k-points, cell with vacuum): 8.9 min on 32 vCPUs (AMD EPYC).", "r²SCAN single point with band energies, 3 runs (cell with vacuum): from 55 s (60 atoms, 8 k-points, bands at 14 k-points) to 2.8 min (120 atoms, 4 k-points, bands at 12 k-points) on 16 vCPUs (AMD EPYC), summing to 4.8 min.", "r²SCAN single point with band energies, 2 runs (20 atoms, bands at 1 k-point): 10 s (18 k-points) and 10 s (32 k-points) on 4 vCPUs (AMD EPYC).", "HSE06 single point (20 atoms, 18 k-points): 11 s on 16 vCPUs (AMD EPYC).", "HSE06 single point, 3 runs (4 k-points, cell with vacuum): from 40 s (40 atoms) to 4.0 min (80 atoms) on 16 vCPUs (AMD EPYC), summing to 5.5 min.", "r²SCAN single point (40 atoms, 16 k-points, cell with vacuum): 1.7 min on 4 vCPUs (Intel Xeon).", "r²SCAN single point (40 atoms, 81 k-points, cell with vacuum): 53 s on 16 vCPUs (AMD EPYC).", "Together these used 30 vCPU-hours.", "These runs were for 9 cuts of its faces together."]}}